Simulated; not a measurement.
{"formula": "BaIn4", "space_group": "I4/mmm", "property": "dilute substitutional solute", "of": {"solute": "Y"}, "method": {"name": "r²SCAN supercell, relaxed in a fixed cell and corrected for its strain", "program": "our DFT code", "known_error": "In pure non-magnetic metals, plain r²SCAN missed 22 measured heats of solution by 0.13 eV on average and up to 0.5, 32 changes of volume by 0.6 Å³ and up to 3.8, with transition metals' the worst, and 18 bindings with a vacancy by 0.07 eV and up to 0.2, and all three heats at saturation were 0.3 to 0.7 eV too high; no compound was checked."}, "notes": ["One atom of Y took the place of one of Ba or In in a supercell of 50 atoms that repeats every 11.2 Å, and the atoms were relaxed in the fixed cell. Each of three unlike sites was calculated.", "An element's sites are numbered in the order in which the structure lists them."], "caution": "Some of these results are doubtful; see the notes after them.", "structure": {"cell": {"a": 5.006, "c": 12.103}, "sites": [["Ba", "2a", 0, 0, 0], ["In", "4d", 0, 0.5, 0.25], ["In", "4e", 0, 0, 0.3828]], "relaxed_in": "r²SCAN", "starting_structure": "a calculated one from the Materials Project"}, "values": {"replaces": "Ba", "heat_of_solution_from_its_element_eV": -0.59, "chemical_potential_of_the_replaced_atom_for_that_heat_from_its_element_eV": -2.51, "replaces_at_saturation": "In", "site_at_saturation": ["In", "4d", 0, 0.5, 0.25], "heat_of_solution_at_saturation_eV": 0.96, "change_of_volume_Å3_per_solute_atom": -7.1}, "ground_state": {"method": "r²SCAN", "program": "our DFT code", "energy_above_hull_meV_per_atom": 0, "magnetic_order": "none"}, "repeats": [{"of": "a solute", "report": ["Y as a solute, by VASP in r²SCAN, with the atoms where our DFT code left them, and our DFT code's values in brackets: its heat of solution is −0.59 eV (−0.59) and it changes the volume by −7.1 Å³ (−7.1). In a further cell, the calculation didn't finish.", "Only the sites that gave those values were repeated. The repeat keeps the first calculation's atoms and supercell, so it doesn't show whether a lower form was missed, or test the supercell's size. It takes the first calculation's corrections for finer k-points and for the cell's swelling, its bulk modulus, and its chemical potentials as counted from the elements."], "run_times": {"this_calculation": ["Our DFT code, r²SCAN single point (5 atoms, 120 k-points): 9 s on 4 vCPUs (AMD EPYC)."]}}], "notes_on_the_results": {"notes": ["Its heat of solution on Ba is −0.59 eV, counted from hcp Y (space group P6_3/mmc, ferromagnetic in r²SCAN, unlike the real metal; the moments lower that metal by about 40 meV per Y atom), so dissolving it gives off heat. That is for the growth of the host that favours the solute most, with a chemical potential, counted from the element at 0 K, of −2.51 eV for Ba, in equilibrium with solid BaIn₇ (structure by analogy). The heat would be −0.25 eV on In1 and 0.65 eV on In2, in the growth that favours each. So those differences needn't be site preferences. The Y prefers the site of Ba to that of In1 by 0.62 eV where the host is grown poorest in Ba, and the site of In1 to that of Ba by 0.80 eV where it is poorest in In. At saturation the heat on In1 is 0.96 eV, with chemical potentials, counted from the elements at 0 K, of −1.21 eV for Y and −0.30 eV for In, in equilibrium with solid YIn₃ from the Materials Project and solid BaIn₂ from the Materials Project. The higher the heat at saturation, the less dissolves.", "With the Y on Ba, relaxing moves the nearest atoms: 16 In by between 0.14 Å inwards and 0.12 Å outwards. The Y ends 1.05 Å off the site, and as nearest neighbours has 9 In at 3.27 to 3.55 Å. By the cell's stress and the host's bulk modulus, each atom of Y would shrink the crystal by 7.1 Å³, or 23% of a mean atom's volume. This state has no moments, and no run started with one on the solute.", "On In1 the Y would change the volume by +11.3 Å³, and has 8 In at 3.05 to 3.43 Å. On In2 it would change the volume by +17.3 Å³, ends 0.59 Å off the site, and has 5 In at 3.00 to 3.16 Å.", "No site between the atoms was calculated. Each cell was relaxed again after the Y had been pushed 0.3 Å off its place, so that no symmetry could hold it. That lowered the cell's energy by 0.09 eV for the lone Y on Ba, and the results above are for that form. A lower form may still have been missed. Zero-point motion and the entropy of vibrations are left out.", "The remaining notes are on the crystal's structure and ground state.", "Learned potentials relaxed some other structures of this formula and put them higher, and DFT didn't calculate them, so one may still be lower."]}, "run_times": {"this_property": ["Our DFT code, r²SCAN single point, 11 runs: from 19 s (5 atoms, 960 k-points) to 4.3 min (50 atoms, 96 k-points) on 16 vCPUs (AMD EPYC), summing to 29 min.", "Our DFT code, r²SCAN relaxation in a fixed cell, 10 runs (50 atoms, 12 k-points): from 34 s (4 steps) to 78 s (8 steps) on 16 vCPUs (AMD EPYC), summing to 9.1 min.", "Its runs, timed or not, include those on the perfect crystal, but not any shared ones behind its elements' energies and its competing phases."]}}